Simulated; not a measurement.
{"formula": "Nd3Pt4", "space_group": "R-3", "property": "Bader charges", "method": {"name": "r²SCAN, with Bader's analysis of the density", "program": "our DFT code", "known_error": "In our tests on ten compounds of lanthanides with 4f in the core, our DFT code's charge on the lanthanide was 0.03 to 0.08 e higher than VASP's, and no other element's differed by more."}, "notes": ["Sites are numbered by element in the order of the structure's list, and are given only where an element's atoms differ by 0.05 e or more.", "A Bader charge is not an oxidation state: in a salt it's usually smaller, and in an alloy it also counts how the atoms share the space.", "Our own script averages the atoms' charges, and gives any maximum of the density on a bond between two like atoms of a non-metal or metalloid to those atoms.", "Electrons between the atoms, as in an electride, count as an atom's unless the density has a maximum there.", "The values leave out spin–orbit coupling.", "The remaining notes are on the crystal's structure and ground state.", "Nd is calculated as trivalent, with its 4f electrons held in the core, so their moment and levels are left out. Its PAW file is pslibrary's, regenerated with an added f projector that was set by agreement with VASP.", "The ground state's values with spin–orbit coupling are our DFT code's without it, plus the changes that VASP finds in r²SCAN, since our DFT code can't add it with our PAW files that hold 4f electrons in the core."], "structure": {"cell": {"a": 13.659, "c": 5.799}, "sites": [["Nd", "18f", 0.0434, 0.209, 0.2399], ["Pt", "3a", 0, 0, 0], ["Pt", "3b", 0, 0, 0.5], ["Pt", "18f", 0.0552, 0.4454, 0.388]], "relaxed_in": "r²SCAN", "starting_structure": "a calculated one from the Materials Project"}, "values": {"mean_charges_e": {"Nd": 1.64, "Pt": -1.23}, "charges_of_unlike_sites_e": {"Pt1": -1.22, "Pt2": -1.1, "Pt3": -1.26}, "mean_basin_volumes_Å3": {"Nd": 18.2, "Pt": 25.4}}, "ground_state": {"method": "r²SCAN", "program": "our DFT code", "energy_above_hull_meV_per_atom": 11, "magnetic_order_without_4f_moments": "none"}, "run_times": {"this_property": ["Our DFT code, r²SCAN single point with Bader charges (14 atoms, 320 k-points): 22 s on 16 vCPUs (AMD EPYC)."]}}